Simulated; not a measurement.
{"formula": "Ca6Ge2NF", "space_group": "Fm-3m", "property": "Seebeck coefficient against doping and temperature", "of": {"carriers": "electrons"}, "method": {"name": "Boltzmann equation at a constant relaxation time, on HSE06's bands with spin–orbit coupling, as our own script fitted them to its levels and r²SCAN's", "program": "The DFT code and BoltzTraP2 26.3.1", "known_error": "In our tests on 16 doped crystals with gaps under 1 eV in r²SCAN, it missed 66 measured coefficients by 20 μV/K in the median, and nine in ten by under 70."}, "notes": ["Each mass is that of one parabolic band with as many electrons and the same conductivity or Seebeck coefficient. Those are of the electrons alone, and count the undoped crystal's own among them.", "While one sign of carrier conducts, the coefficient depends on how the relaxation time changes with energy, and not on its length. The second set of values has scattering in proportion to the density of states, which in doped crystals missed measurements by more, nearly always falling short, and sometimes had the wrong sign.", "The highest power factor is sought among the dopings of 10¹⁷ to 10²¹ per cm³ that give the coefficient the carriers' own sign, and leave the Fermi level within 0.5 eV of the gap.", "Doping only moves the Fermi level in the static crystal's bands, which is crude at 10²¹ per cm³. Phonon drag and polarons are left out, and whether the crystal can be so doped or so heated isn't calculated."], "caution": "Some of these results are doubtful; see the notes after them.", "values": {"net_doping_per_cm3": [1e+18, 1e+19, 1e+20, 1e+21], "seebeck_coefficient_microvolt_per_K": {"300 K": [-361, -178, -58, null], "600 K": [-462, -271, -114, null], "900 K": [-294, -329, -161, null]}, "seebeck_coefficient_with_scattering_by_density_of_states_microvolt_per_K": {"300 K": [-305, -124, -19, null], "600 K": [-395, -204, -52, null], "900 K": [-274, -256, -89, null]}, "conductivity_over_relaxation_time_1e18_per_ohm_m_s": {"300 K": [0.16, 1.5, 11, null], "600 K": [0.13, 1.2, 9.8, null], "900 K": [0.17, 1.0, 8.9, null]}, "undoped_seebeck_coefficient_microvolt_per_K": {"300 K": -23, "600 K": 4, "900 K": 21}, "undoped_seebeck_coefficient_with_scattering_by_density_of_states_microvolt_per_K": {"300 K": 33, "600 K": -20, "900 K": -35}, "undoped_conductivity_over_relaxation_time_1e18_per_ohm_m_s": {"300 K": 4.8e-06, "600 K": 0.008, "900 K": 0.13}, "undoped_carriers_of_each_sign_per_cm3": {"300 K": 15000000000000.0, "600 K": 3.2e+16, "900 K": 6e+17}, "fermi_level_above_the_conduction_band_bottom_eV": {"300 K": [-0.04, 0.03, 0.17, null], "600 K": [-0.15, -0.03, 0.15, null], "900 K": [-0.27, -0.1, 0.11, null]}, "conductivity_mass_in_electron_masses": {"300 K": [0.18, 0.19, 0.27, null], "600 K": [0.22, 0.23, 0.29, null], "900 K": [0.27, 0.27, 0.31, null]}, "seebeck_mass_in_electron_masses": {"300 K": [0.36, 0.37, 0.42, null], "600 K": [0.4, 0.4, 0.45, null], "900 K": [0.44, 0.44, 0.49, null]}, "highest_power_factor_over_relaxation_time_1e10_W_per_m_K2_s": {"300 K": 4.9, "600 K": 13, "900 K": 24}, "doping_at_that_power_factor_per_cm3": {"300 K": 2e+19, "600 K": 6e+19, "900 K": 2e+20}, "seebeck_coefficient_at_that_power_factor_microvolt_per_K": {"300 K": -139, "600 K": -139, "900 K": -126}, "gap_of_these_bands_eV": 0.66}, "structure": {"cell": {"a": 9.545}, "sites": [["Ca", "24e", 0.2424, 0, 0], ["Ge", "8c", 0.25, 0.25, 0.25], ["N", "4a", 0, 0, 0], ["F", "4b", 0.5, 0.5, 0.5]], "relaxed_in": "r²SCAN", "starting_structure": "a calculated one from the Alexandria database"}, "ground_state": {"method": "r²SCAN", "program": "dft", "energy_above_hull_meV_per_atom": 0, "magnetic_order": "none"}, "notes_on_the_results": {"notes": ["The bands are r²SCAN's, corrected by a fit to HSE06's own levels at 44 k-points. Near the edges the fit misses a point that is left out of it by about 5 meV, on average.", "The bands have a gap of 0.66 eV, against a gap of 0.40 eV in r²SCAN with spin–orbit coupling. HSE06 was made self-consistent on a thin k-mesh, which can widen a narrow gap by about 0.05 eV.", "Within 0.3 eV of their bottom, the conduction bands have minima at Γ (one valley, shared by 2 bands).", "The sums count the calculated bands' states within 1.2 eV of the band edges, with BoltzTraP2's limit on the Fermi function's argument (fd._FD_XMAX) set to 60. For the second set, our script finds the mean squared velocity at each energy in bins of 0.005 meV, on up to eight randomly shifted k-meshes.", "BoltzTraP2 interpolated the bands from 90 k-points that symmetry leaves distinct, and misses further points near the edges by about 2 meV. As a check, the sums were repeated with those further points in the interpolation, with other random shifts. That changes the given tables of Seebeck coefficients and conductivities by 6% or less, with a coefficient's size taken as at least 86 μV/K and at most 500.", "The undoped crystal's own electrons and holes change the coefficient by 10 μV/K or more up to 10¹⁸ per cm³ at 900 K, and the second set's often at heavier doping and lower temperature too. Those values hang on the gap, and on giving electrons and holes the same relaxation time.", "The undoped values hang on the gap, and the coefficient above all on the assumption that electrons and holes have the same relaxation time. At 300, 600 and 900 K the two sets disagree even in its sign, so the bands alone don't settle it. At 300 and 600 K they hold only for a perfect crystal, since a real one's defects can outnumber so few carriers.", "A null Seebeck coefficient at one doping is where the Fermi level would lie over 0.5 eV beyond the gap, which wasn't calculated.", "The remaining notes are on the crystal's structure and ground state.", "In r²SCAN, a gap as narrow as this crystal's is often half the real one, or less."]}, "run_times": {"this_property": ["r²SCAN+SOC single point with band energies, 6 runs (10 atoms, 5×5×5 k-mesh): from 8 s (bands at 5 k-points) to 17 s (bands at 25 k-points) on 16 vCPUs (AMD EPYC), summing to 75 s.", "r²SCAN+SOC single point with band energies (10 atoms, 5×5×5 k-mesh, bands at 3 k-points): 13 s on 4 vCPUs (AMD EPYC).", "Gaussian-process model of a hybrid's correction to the bands, 3 runs: 1 to 2 s each on 4 vCPUs (Intel Xeon), summing to 5 s.", "HSE06+SOC single point with band energies, 2 runs (10 atoms, 16 k-points, light settings): 51 s (bands at 23 k-points) and 75 s (bands at 18 k-points) on 16 vCPUs (AMD EPYC).", "BoltzTraP2, band interpolation and Boltzmann transport, 2 runs (10 atoms, 8 bands): 19 s (90 irreducible k-points) and 22 s (114 irreducible k-points) on 4 vCPUs (AMD EPYC).", "BoltzTraP2, band interpolation and search for valleys (10 atoms, 8 bands, 90 irreducible k-points): 8 s on 4 vCPUs (Intel Xeon).", "Together these used 58 vCPU-minutes."]}}